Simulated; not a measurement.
{"formula": "ZnZrNb2O8", "space_group": "P2", "property": "orbital make-up of the electronic states", "method": {"name": "r²SCAN, with Löwdin's projections of the states", "program": "our DFT code", "known_error": "In our tests on 61 crystals, our DFT code and VASP agreed within 0.05 eV on a centre and 1 point on a share nine times in ten, but another choice of orbitals often changes a share by 10 to 60% of itself, and typically moves a centre by 0.1 eV, or by 0.3 for an early metal's d and 0.7 for a metal's p."}, "notes": ["Our DFT code projects the states on free atoms' orbitals, made orthogonal by Löwdin's method, and our own script averages over energy, so counts and shares are approximate.", "A shell's centre is the mean energy of the middle 80% of its filled states, over all its element's atoms, and its marks are the means around their 10% and 90% points. Its count includes its share of the bonds, so a formally empty shell has one too.", "What a shell has below the lowest energy that is counted, as in the 2s bands of N, O and F, is left out, so its count can be short.", "In our tests against measurement (in arXiv:1505.05245 and arXiv:2007.11150), r²SCAN put the d states of Zn and Cd 1.6 to 3.2 eV too high.", "Energies are from the valence-band top, and states are counted down to −12 eV, or −17 for Zn 3d. A shell may have gaps between its marks, so its centre is a mean and needn't be a level. Weight in a distant band can pull a mark far out, and the centre too.", "The shares of the highest filled and the lowest empty state are means over any states that are degenerate with them. Those within 0.3 eV can differ, since a flatter band nearby can outweigh that state.", "The rest of the states lies in shells that aren't named, such as most elements' outer s, or in no orbital, as between the atoms. Most metals' empty p shells aren't projected on, so their neighbours' counts and shares take in part of that weight.", "The remaining notes are on the crystal's structure and ground state.", "In a wide-gap oxide of Ti, V, Nb, Ta, Mo or W, the gap in r²SCAN is typically 0 to 15% below the measured edge of absorption, by our tests."], "values": {"filled_shells": {"Zn 3d": {"electrons_per_atom": 9.9, "centre_eV": -3.99, "lower_mark_eV": -4.9, "upper_mark_eV": -1.9}, "Zr 4d": {"electrons_per_atom": 1.7, "centre_eV": -3.44, "lower_mark_eV": -4.9, "upper_mark_eV": -1.3}, "Nb 4d": {"electrons_per_atom": 2.5, "centre_eV": -3.6, "lower_mark_eV": -5.0, "upper_mark_eV": -1.5}, "O 2p": {"electrons_per_atom": 4.9, "centre_eV": -2.31, "lower_mark_eV": -4.7, "upper_mark_eV": -0.5}}, "shares_within_0.3_eV_of_the_valence_band_top_percent": {"O 2p": 92, "Zn 3d": 5, "Nb 4d": 1, "the rest": 2}, "shares_within_0.3_eV_of_the_conduction_band_bottom_percent": {"Nb 4d": 64, "Zr 4d": 16, "O 2p": 12, "the rest": 8}, "shares_of_the_highest_filled_state_percent": {"O 2p": 93, "Zn 3d": 4, "Nb 4d": 1, "the rest": 2}, "shares_of_the_lowest_empty_state_percent": {"Nb 4d": 51, "Zr 4d": 19, "O 2p": 13, "the rest": 17}}, "structure": {"cell": {"a": 4.822, "b": 5.733, "c": 5.06, "beta": 91.12}, "sites": [["Zn", "1a", 0, 0, 0], ["Zr", "1b", 0, 0.3766, 0.5], ["Nb", "1c", 0.5, 0.5244, 0], ["Nb", "1d", 0.5, 0.8899, 0.5], ["O", "2e", 0.233, 0.0843, 0.3406], ["O", "2e", 0.2424, 0.3191, 0.838], ["O", "2e", 0.2771, 0.5901, 0.3168], ["O", "2e", 0.285, 0.8039, 0.8114]], "relaxed_in": "r²SCAN", "starting_structure": "a calculated one from the Materials Project"}, "ground_state": {"method": "r²SCAN", "program": "our DFT code", "energy_above_hull_meV_per_atom": 17, "magnetic_order": "none"}, "run_times": {"this_property": ["Our DFT code, r²SCAN single point with density of states (12 atoms, 5×5×5 k-mesh, 1,320-point k-mesh for the density of states): 36 s on 16 vCPUs (AMD EPYC)."]}}